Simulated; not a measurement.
{"series": "A molecule breaks one of a surface atom's bonds (the etchant: HCl; the proton's relay: none; the surface: Si(100)-(2×1), with one H on each dimer atom; the site: 1; the atom's end groups: H; the atom's bonds to the solid: 3; the O atoms in its back bonds: 1; the kind of bond: one to the solid)", "what_changes": "the bond", "about": "These values are gathered from the members' own records, and the series may have further members that aren't given here. A pair of members is compared in the methods that have both. The methods disagree on it if two put it in opposite orders, each by more than any stated margin, and it's otherwise too close to tell if one is within that margin. Signs are counted likewise. A percentage is null where the mean size is within the margin. Agreement between methods doesn't show that they're right.", "quantities": [{"quantity": "the barrier from the lowest earlier minimum on the surface to the saddle, in eV", "methods_and_checks": [{"for": ["to *O (a back bond)"], "about": "Plane-wave PAW DFT on slabs in VASP 6.6.1, with no zero-point terms. A learned potential proposed the structures, r²SCAN+rVV10 converged them, and any other method is a single point on those. Where 17 saddles from the same search were set against experiments, mostly for small molecules on silicon and metals, r²SCAN+rVV10's energy from the gas was off by 0.38 eV on average (70% of their mean size), and too low in 16. Against seven measured activation energies of eliminations from silanes, halodisilanes and germanes in the gas, r²SCAN+rVV10 with zero-point terms was off by 0.18 eV on average (8%), and missed our mark on the changes between like reactions (0.28 eV off, or about 100% of their mean size). On those molecules ωB97M-V (7%) and CCSD(T) (5%) met our marks. The highest step of one atom's removal didn't predict the measured activation energies of eight whole etches of Si and SiO₂, and missed our mark. Three of those, all by halogens or their atoms, had a stage for which no path to a stable product was found, and the other five were off by 0.8 eV on average (about 80%). These checks, and any counts of repeated searches, are from calculations in our DFT code, another code. The quickest 26 of 28 steps that were searched afresh in both codes had the same sort of outcome, though in one a search found only a part of the path. Their r²SCAN+rVV10 barriers and other energies differed by a mean 0.018 eV (under 2%), and by at most 0.05 eV but for two reaction energies (0.13 and 0.28 eV), whose searches probably found different products. The other 2 weren't compared. RPBE has no dispersion term, so can put a state that dispersion binds, as it does a large adsorbed molecule, far too high. The methods' agreement is therefore also counted without it. A value “on a cluster” is a hybrid's on the slab, corrected to the named method on a cluster that is cut from it, and so isn't independent of that hybrid's."}, {"for": ["to *Si (a back bond)"], "about": "Plane-wave PAW DFT on slabs in VASP 6.6.1, with no zero-point terms. A learned potential proposed the structures, r²SCAN+rVV10 converged them, and any other method is a single point on those. Where 17 saddles from the same search were set against experiments, mostly for small molecules on silicon and metals, r²SCAN+rVV10's energy from the gas was off by 0.38 eV on average (70% of their mean size), and too low in 16. Against seven measured activation energies of eliminations from silanes, halodisilanes and germanes in the gas, r²SCAN+rVV10 with zero-point terms was off by 0.18 eV on average (8%), and missed our mark on the changes between like reactions (0.28 eV off, or about 100% of their mean size). On those molecules ωB97M-V (7%) and CCSD(T) (5%) met our marks. The highest step of one atom's removal didn't predict the measured activation energies of eight whole etches of Si and SiO₂, and missed our mark. Three of those, all by halogens or their atoms, had a stage for which no path to a stable product was found, and the other five were off by 0.8 eV on average (about 80%). These checks, and any counts of repeated searches, are from calculations in our DFT code, another code. The quickest 26 of 28 steps that were searched afresh in both codes had the same sort of outcome, though in one a search found only a part of the path. Their r²SCAN+rVV10 barriers and other energies differed by a mean 0.018 eV (under 2%), and by at most 0.05 eV but for two reaction energies (0.13 and 0.28 eV), whose searches probably found different products. The other 2 weren't compared. RPBE has no dispersion term, so can put a state that dispersion binds, as it does a large adsorbed molecule, far too high. The methods' agreement is therefore also counted without it."}], "members": [{"member": "to *O (a back bond)", "note": "Its own record lists a doubt.", "r²SCAN+rVV10": 1.0, "CCSD(T) on a cluster": 1.19, "HSE06-D3(BJ)": 1.02, "rev-vdW-DF2": 0.93, "RPBE": 1.01, "ωB97M-V on a cluster": 1.06}, {"member": "to *Si (a back bond)", "note": "Its own record lists a doubt. Its highest saddle adds the acid across the bond the other way round, and the H and the halogen then change places. ", "r²SCAN+rVV10": 1.32, "HSE06-D3(BJ)": 1.42, "rev-vdW-DF2": 1.23, "RPBE": 1.55}], "agreement": {"margin": 0.03, "all methods but CCSD(T) on a cluster and RPBE and ωB97M-V on a cluster": {"on_each_member's_sign": {"agree": 2, "disagree": 0}, "on_each_pair's_order": {"agree": 1, "disagree": 0}}, "all methods": {"on_each_member's_sign": {"agree": 2, "disagree": 0}, "on_each_pair's_order": {"agree": 1, "disagree": 0}}, "HSE06-D3(BJ) against r²SCAN+rVV10": {"on_each_member's_sign": {"agree": 2, "disagree": 0}, "on_each_pair's_order": {"agree": 1, "disagree": 0}, "mean_difference": 0.06, "mean_absolute_difference_as_percent_of_the_mean_size": 5.2, "mean_absolute_difference_in_changes_between_members_as_percent_of_their_mean_size": 25.0}, "rev-vdW-DF2 against r²SCAN+rVV10": {"on_each_member's_sign": {"agree": 2, "disagree": 0}, "on_each_pair's_order": {"agree": 1, "disagree": 0}, "mean_difference": -0.08, "mean_absolute_difference_as_percent_of_the_mean_size": 6.9, "mean_absolute_difference_in_changes_between_members_as_percent_of_their_mean_size": 6.3}, "RPBE against r²SCAN+rVV10": {"on_each_member's_sign": {"agree": 2, "disagree": 0}, "on_each_pair's_order": {"agree": 1, "disagree": 0}, "mean_difference": 0.12, "mean_absolute_difference_as_percent_of_the_mean_size": 10.3, "mean_absolute_difference_in_changes_between_members_as_percent_of_their_mean_size": 68.7}}}, {"quantity": "the largest rise on the whole way from the reactants to the products, any desorption included, in eV", "methods_and_checks": [{"for": ["to *O (a back bond)"], "about": "Plane-wave PAW DFT on slabs in VASP 6.6.1, with no zero-point terms. A learned potential proposed the structures, r²SCAN+rVV10 converged them, and any other method is a single point on those. Where 17 saddles from the same search were set against experiments, mostly for small molecules on silicon and metals, r²SCAN+rVV10's energy from the gas was off by 0.38 eV on average (70% of their mean size), and too low in 16. Against seven measured activation energies of eliminations from silanes, halodisilanes and germanes in the gas, r²SCAN+rVV10 with zero-point terms was off by 0.18 eV on average (8%), and missed our mark on the changes between like reactions (0.28 eV off, or about 100% of their mean size). On those molecules ωB97M-V (7%) and CCSD(T) (5%) met our marks. The highest step of one atom's removal didn't predict the measured activation energies of eight whole etches of Si and SiO₂, and missed our mark. Three of those, all by halogens or their atoms, had a stage for which no path to a stable product was found, and the other five were off by 0.8 eV on average (about 80%). These checks, and any counts of repeated searches, are from calculations in our DFT code, another code. The quickest 26 of 28 steps that were searched afresh in both codes had the same sort of outcome, though in one a search found only a part of the path. Their r²SCAN+rVV10 barriers and other energies differed by a mean 0.018 eV (under 2%), and by at most 0.05 eV but for two reaction energies (0.13 and 0.28 eV), whose searches probably found different products. The other 2 weren't compared. RPBE has no dispersion term, so can put a state that dispersion binds, as it does a large adsorbed molecule, far too high. The methods' agreement is therefore also counted without it. A value “on a cluster” is a hybrid's on the slab, corrected to the named method on a cluster that is cut from it, and so isn't independent of that hybrid's."}, {"for": ["to *Si (a back bond)"], "about": "Plane-wave PAW DFT on slabs in VASP 6.6.1, with no zero-point terms. A learned potential proposed the structures, r²SCAN+rVV10 converged them, and any other method is a single point on those. Where 17 saddles from the same search were set against experiments, mostly for small molecules on silicon and metals, r²SCAN+rVV10's energy from the gas was off by 0.38 eV on average (70% of their mean size), and too low in 16. Against seven measured activation energies of eliminations from silanes, halodisilanes and germanes in the gas, r²SCAN+rVV10 with zero-point terms was off by 0.18 eV on average (8%), and missed our mark on the changes between like reactions (0.28 eV off, or about 100% of their mean size). On those molecules ωB97M-V (7%) and CCSD(T) (5%) met our marks. The highest step of one atom's removal didn't predict the measured activation energies of eight whole etches of Si and SiO₂, and missed our mark. Three of those, all by halogens or their atoms, had a stage for which no path to a stable product was found, and the other five were off by 0.8 eV on average (about 80%). These checks, and any counts of repeated searches, are from calculations in our DFT code, another code. The quickest 26 of 28 steps that were searched afresh in both codes had the same sort of outcome, though in one a search found only a part of the path. Their r²SCAN+rVV10 barriers and other energies differed by a mean 0.018 eV (under 2%), and by at most 0.05 eV but for two reaction energies (0.13 and 0.28 eV), whose searches probably found different products. The other 2 weren't compared. RPBE has no dispersion term, so can put a state that dispersion binds, as it does a large adsorbed molecule, far too high. The methods' agreement is therefore also counted without it."}], "members": [{"member": "to *O (a back bond)", "note": "Its own record lists a doubt.", "r²SCAN+rVV10": 1.0, "CCSD(T) on a cluster": 1.19, "HSE06-D3(BJ)": 1.02, "rev-vdW-DF2": 0.93, "RPBE": 1.04, "ωB97M-V on a cluster": 1.06}, {"member": "to *Si (a back bond)", "note": "Its own record lists a doubt. Its highest saddle adds the acid across the bond the other way round, and the H and the halogen then change places. ", "r²SCAN+rVV10": 1.32, "HSE06-D3(BJ)": 1.42, "rev-vdW-DF2": 1.23, "RPBE": 1.55}], "agreement": {"margin": 0.03, "all methods but CCSD(T) on a cluster and RPBE and ωB97M-V on a cluster": {"on_each_member's_sign": {"agree": 2, "disagree": 0}, "on_each_pair's_order": {"agree": 1, "disagree": 0}}, "all methods": {"on_each_member's_sign": {"agree": 2, "disagree": 0}, "on_each_pair's_order": {"agree": 1, "disagree": 0}}, "HSE06-D3(BJ) against r²SCAN+rVV10": {"on_each_member's_sign": {"agree": 2, "disagree": 0}, "on_each_pair's_order": {"agree": 1, "disagree": 0}, "mean_difference": 0.06, "mean_absolute_difference_as_percent_of_the_mean_size": 5.2, "mean_absolute_difference_in_changes_between_members_as_percent_of_their_mean_size": 25.0}, "rev-vdW-DF2 against r²SCAN+rVV10": {"on_each_member's_sign": {"agree": 2, "disagree": 0}, "on_each_pair's_order": {"agree": 1, "disagree": 0}, "mean_difference": -0.08, "mean_absolute_difference_as_percent_of_the_mean_size": 6.9, "mean_absolute_difference_in_changes_between_members_as_percent_of_their_mean_size": 6.3}, "RPBE against r²SCAN+rVV10": {"on_each_member's_sign": {"agree": 2, "disagree": 0}, "on_each_pair's_order": {"agree": 1, "disagree": 0}, "mean_difference": 0.135, "mean_absolute_difference_as_percent_of_the_mean_size": 11.6, "mean_absolute_difference_in_changes_between_members_as_percent_of_their_mean_size": 59.4}}}, {"quantity": "the saddle's energy from the gas, in eV", "methods_and_checks": [{"for": ["to *O (a back bond)"], "about": "Plane-wave PAW DFT on slabs in VASP 6.6.1, with no zero-point terms. A learned potential proposed the structures, r²SCAN+rVV10 converged them, and any other method is a single point on those. Where 17 saddles from the same search were set against experiments, mostly for small molecules on silicon and metals, r²SCAN+rVV10's energy from the gas was off by 0.38 eV on average (70% of their mean size), and too low in 16. Against seven measured activation energies of eliminations from silanes, halodisilanes and germanes in the gas, r²SCAN+rVV10 with zero-point terms was off by 0.18 eV on average (8%), and missed our mark on the changes between like reactions (0.28 eV off, or about 100% of their mean size). On those molecules ωB97M-V (7%) and CCSD(T) (5%) met our marks. The highest step of one atom's removal didn't predict the measured activation energies of eight whole etches of Si and SiO₂, and missed our mark. Three of those, all by halogens or their atoms, had a stage for which no path to a stable product was found, and the other five were off by 0.8 eV on average (about 80%). These checks, and any counts of repeated searches, are from calculations in our DFT code, another code. The quickest 26 of 28 steps that were searched afresh in both codes had the same sort of outcome, though in one a search found only a part of the path. Their r²SCAN+rVV10 barriers and other energies differed by a mean 0.018 eV (under 2%), and by at most 0.05 eV but for two reaction energies (0.13 and 0.28 eV), whose searches probably found different products. The other 2 weren't compared. RPBE has no dispersion term, so can put a state that dispersion binds, as it does a large adsorbed molecule, far too high. The methods' agreement is therefore also counted without it. A value “on a cluster” is a hybrid's on the slab, corrected to the named method on a cluster that is cut from it, and so isn't independent of that hybrid's."}, {"for": ["to *Si (a back bond)"], "about": "Plane-wave PAW DFT on slabs in VASP 6.6.1, with no zero-point terms. A learned potential proposed the structures, r²SCAN+rVV10 converged them, and any other method is a single point on those. Where 17 saddles from the same search were set against experiments, mostly for small molecules on silicon and metals, r²SCAN+rVV10's energy from the gas was off by 0.38 eV on average (70% of their mean size), and too low in 16. Against seven measured activation energies of eliminations from silanes, halodisilanes and germanes in the gas, r²SCAN+rVV10 with zero-point terms was off by 0.18 eV on average (8%), and missed our mark on the changes between like reactions (0.28 eV off, or about 100% of their mean size). On those molecules ωB97M-V (7%) and CCSD(T) (5%) met our marks. The highest step of one atom's removal didn't predict the measured activation energies of eight whole etches of Si and SiO₂, and missed our mark. Three of those, all by halogens or their atoms, had a stage for which no path to a stable product was found, and the other five were off by 0.8 eV on average (about 80%). These checks, and any counts of repeated searches, are from calculations in our DFT code, another code. The quickest 26 of 28 steps that were searched afresh in both codes had the same sort of outcome, though in one a search found only a part of the path. Their r²SCAN+rVV10 barriers and other energies differed by a mean 0.018 eV (under 2%), and by at most 0.05 eV but for two reaction energies (0.13 and 0.28 eV), whose searches probably found different products. The other 2 weren't compared. RPBE has no dispersion term, so can put a state that dispersion binds, as it does a large adsorbed molecule, far too high. The methods' agreement is therefore also counted without it."}], "members": [{"member": "to *O (a back bond)", "note": "Its own record lists a doubt.", "r²SCAN+rVV10": 0.7, "CCSD(T) on a cluster": 0.89, "HSE06-D3(BJ)": 0.68, "rev-vdW-DF2": 0.62, "RPBE": 1.04, "ωB97M-V on a cluster": 0.76}, {"member": "to *Si (a back bond)", "note": "Its own record lists a doubt. Its highest saddle adds the acid across the bond the other way round, and the H and the halogen then change places. ", "r²SCAN+rVV10": 1.02, "HSE06-D3(BJ)": 1.08, "rev-vdW-DF2": 0.91, "RPBE": 1.58}], "agreement": {"margin": 0.03, "all methods but CCSD(T) on a cluster and RPBE and ωB97M-V on a cluster": {"on_each_member's_sign": {"agree": 2, "disagree": 0}, "on_each_pair's_order": {"agree": 1, "disagree": 0}}, "all methods": {"on_each_member's_sign": {"agree": 2, "disagree": 0}, "on_each_pair's_order": {"agree": 1, "disagree": 0}}, "HSE06-D3(BJ) against r²SCAN+rVV10": {"on_each_member's_sign": {"agree": 2, "disagree": 0}, "on_each_pair's_order": {"agree": 1, "disagree": 0}, "mean_difference": 0.02, "mean_absolute_difference_as_percent_of_the_mean_size": 4.7, "mean_absolute_difference_in_changes_between_members_as_percent_of_their_mean_size": 25.0}, "rev-vdW-DF2 against r²SCAN+rVV10": {"on_each_member's_sign": {"agree": 2, "disagree": 0}, "on_each_pair's_order": {"agree": 1, "disagree": 0}, "mean_difference": -0.095, "mean_absolute_difference_as_percent_of_the_mean_size": 11.0, "mean_absolute_difference_in_changes_between_members_as_percent_of_their_mean_size": 9.4}, "RPBE against r²SCAN+rVV10": {"on_each_member's_sign": {"agree": 2, "disagree": 0}, "on_each_pair's_order": {"agree": 1, "disagree": 0}, "mean_difference": 0.45, "mean_absolute_difference_as_percent_of_the_mean_size": 52.3, "mean_absolute_difference_in_changes_between_members_as_percent_of_their_mean_size": 68.7}}}, {"quantity": "the adsorption energy, in eV", "methods_and_checks": [{"for": ["to *O (a back bond)"], "about": "Plane-wave PAW DFT on slabs in VASP 6.6.1, with no zero-point terms. A learned potential proposed the structures, r²SCAN+rVV10 converged them, and any other method is a single point on those. Where 17 saddles from the same search were set against experiments, mostly for small molecules on silicon and metals, r²SCAN+rVV10's energy from the gas was off by 0.38 eV on average (70% of their mean size), and too low in 16. Against seven measured activation energies of eliminations from silanes, halodisilanes and germanes in the gas, r²SCAN+rVV10 with zero-point terms was off by 0.18 eV on average (8%), and missed our mark on the changes between like reactions (0.28 eV off, or about 100% of their mean size). On those molecules ωB97M-V (7%) and CCSD(T) (5%) met our marks. The highest step of one atom's removal didn't predict the measured activation energies of eight whole etches of Si and SiO₂, and missed our mark. Three of those, all by halogens or their atoms, had a stage for which no path to a stable product was found, and the other five were off by 0.8 eV on average (about 80%). These checks, and any counts of repeated searches, are from calculations in our DFT code, another code. The quickest 26 of 28 steps that were searched afresh in both codes had the same sort of outcome, though in one a search found only a part of the path. Their r²SCAN+rVV10 barriers and other energies differed by a mean 0.018 eV (under 2%), and by at most 0.05 eV but for two reaction energies (0.13 and 0.28 eV), whose searches probably found different products. The other 2 weren't compared. RPBE has no dispersion term, so can put a state that dispersion binds, as it does a large adsorbed molecule, far too high. The methods' agreement is therefore also counted without it. A value “on a cluster” is a hybrid's on the slab, corrected to the named method on a cluster that is cut from it, and so isn't independent of that hybrid's."}, {"for": ["to *Si (a back bond)"], "about": "Plane-wave PAW DFT on slabs in VASP 6.6.1, with no zero-point terms. A learned potential proposed the structures, r²SCAN+rVV10 converged them, and any other method is a single point on those. Where 17 saddles from the same search were set against experiments, mostly for small molecules on silicon and metals, r²SCAN+rVV10's energy from the gas was off by 0.38 eV on average (70% of their mean size), and too low in 16. Against seven measured activation energies of eliminations from silanes, halodisilanes and germanes in the gas, r²SCAN+rVV10 with zero-point terms was off by 0.18 eV on average (8%), and missed our mark on the changes between like reactions (0.28 eV off, or about 100% of their mean size). On those molecules ωB97M-V (7%) and CCSD(T) (5%) met our marks. The highest step of one atom's removal didn't predict the measured activation energies of eight whole etches of Si and SiO₂, and missed our mark. Three of those, all by halogens or their atoms, had a stage for which no path to a stable product was found, and the other five were off by 0.8 eV on average (about 80%). These checks, and any counts of repeated searches, are from calculations in our DFT code, another code. The quickest 26 of 28 steps that were searched afresh in both codes had the same sort of outcome, though in one a search found only a part of the path. Their r²SCAN+rVV10 barriers and other energies differed by a mean 0.018 eV (under 2%), and by at most 0.05 eV but for two reaction energies (0.13 and 0.28 eV), whose searches probably found different products. The other 2 weren't compared. RPBE has no dispersion term, so can put a state that dispersion binds, as it does a large adsorbed molecule, far too high. The methods' agreement is therefore also counted without it."}], "members": [{"member": "to *O (a back bond)", "note": "Its own record lists a doubt.", "r²SCAN+rVV10": -0.3, "CCSD(T) on a cluster": -0.29, "HSE06-D3(BJ)": -0.34, "rev-vdW-DF2": -0.32, "RPBE": 0.03, "ωB97M-V on a cluster": -0.3}, {"member": "to *Si (a back bond)", "note": "Its own record lists a doubt.", "r²SCAN+rVV10": -0.3, "HSE06-D3(BJ)": -0.34, "rev-vdW-DF2": -0.32, "RPBE": 0.03}], "agreement": {"margin": 0.03, "all methods but CCSD(T) on a cluster and RPBE and ωB97M-V on a cluster": {"on_each_member's_sign": {"agree": 2, "disagree": 0}, "on_each_pair's_order": {"agree": 0, "disagree": 0, "too_close_to_tell": 1}}, "all methods": {"on_each_member's_sign": {"agree": 0, "disagree": 0, "too_close_to_tell": 2}, "on_each_pair's_order": {"agree": 0, "disagree": 0, "too_close_to_tell": 1}}, "HSE06-D3(BJ) against r²SCAN+rVV10": {"on_each_member's_sign": {"agree": 2, "disagree": 0}, "on_each_pair's_order": {"agree": 0, "disagree": 0, "too_close_to_tell": 1}, "mean_difference": -0.04, "mean_absolute_difference_as_percent_of_the_mean_size": 13.3, "mean_absolute_difference_in_changes_between_members_as_percent_of_their_mean_size": null}, "rev-vdW-DF2 against r²SCAN+rVV10": {"on_each_member's_sign": {"agree": 2, "disagree": 0}, "on_each_pair's_order": {"agree": 0, "disagree": 0, "too_close_to_tell": 1}, "mean_difference": -0.02, "mean_absolute_difference_as_percent_of_the_mean_size": 6.7, "mean_absolute_difference_in_changes_between_members_as_percent_of_their_mean_size": null}, "RPBE against r²SCAN+rVV10": {"on_each_member's_sign": {"agree": 0, "disagree": 0, "too_close_to_tell": 2}, "on_each_pair's_order": {"agree": 0, "disagree": 0, "too_close_to_tell": 1}, "mean_difference": 0.33, "mean_absolute_difference_as_percent_of_the_mean_size": 110.0, "mean_absolute_difference_in_changes_between_members_as_percent_of_their_mean_size": null}}}, {"quantity": "the reaction energy, in eV", "methods_and_checks": [{"for": ["to *O (a back bond)"], "about": "Plane-wave PAW DFT on slabs in VASP 6.6.1, with no zero-point terms. A learned potential proposed the structures, r²SCAN+rVV10 converged them, and any other method is a single point on those. Where 17 saddles from the same search were set against experiments, mostly for small molecules on silicon and metals, r²SCAN+rVV10's energy from the gas was off by 0.38 eV on average (70% of their mean size), and too low in 16. Against seven measured activation energies of eliminations from silanes, halodisilanes and germanes in the gas, r²SCAN+rVV10 with zero-point terms was off by 0.18 eV on average (8%), and missed our mark on the changes between like reactions (0.28 eV off, or about 100% of their mean size). On those molecules ωB97M-V (7%) and CCSD(T) (5%) met our marks. The highest step of one atom's removal didn't predict the measured activation energies of eight whole etches of Si and SiO₂, and missed our mark. Three of those, all by halogens or their atoms, had a stage for which no path to a stable product was found, and the other five were off by 0.8 eV on average (about 80%). These checks, and any counts of repeated searches, are from calculations in our DFT code, another code. The quickest 26 of 28 steps that were searched afresh in both codes had the same sort of outcome, though in one a search found only a part of the path. Their r²SCAN+rVV10 barriers and other energies differed by a mean 0.018 eV (under 2%), and by at most 0.05 eV but for two reaction energies (0.13 and 0.28 eV), whose searches probably found different products. The other 2 weren't compared. RPBE has no dispersion term, so can put a state that dispersion binds, as it does a large adsorbed molecule, far too high. The methods' agreement is therefore also counted without it. A value “on a cluster” is a hybrid's on the slab, corrected to the named method on a cluster that is cut from it, and so isn't independent of that hybrid's."}, {"for": ["to *Si (a back bond)"], "about": "Plane-wave PAW DFT on slabs in VASP 6.6.1, with no zero-point terms. A learned potential proposed the structures, r²SCAN+rVV10 converged them, and any other method is a single point on those. Where 17 saddles from the same search were set against experiments, mostly for small molecules on silicon and metals, r²SCAN+rVV10's energy from the gas was off by 0.38 eV on average (70% of their mean size), and too low in 16. Against seven measured activation energies of eliminations from silanes, halodisilanes and germanes in the gas, r²SCAN+rVV10 with zero-point terms was off by 0.18 eV on average (8%), and missed our mark on the changes between like reactions (0.28 eV off, or about 100% of their mean size). On those molecules ωB97M-V (7%) and CCSD(T) (5%) met our marks. The highest step of one atom's removal didn't predict the measured activation energies of eight whole etches of Si and SiO₂, and missed our mark. Three of those, all by halogens or their atoms, had a stage for which no path to a stable product was found, and the other five were off by 0.8 eV on average (about 80%). These checks, and any counts of repeated searches, are from calculations in our DFT code, another code. The quickest 26 of 28 steps that were searched afresh in both codes had the same sort of outcome, though in one a search found only a part of the path. Their r²SCAN+rVV10 barriers and other energies differed by a mean 0.018 eV (under 2%), and by at most 0.05 eV but for two reaction energies (0.13 and 0.28 eV), whose searches probably found different products. The other 2 weren't compared. RPBE has no dispersion term, so can put a state that dispersion binds, as it does a large adsorbed molecule, far too high. The methods' agreement is therefore also counted without it."}], "members": [{"member": "to *O (a back bond)", "note": "Its own record lists a doubt.", "r²SCAN+rVV10": 0.52, "CCSD(T) on a cluster": 0.64, "HSE06-D3(BJ)": 0.46, "rev-vdW-DF2": 0.46, "RPBE": 0.85, "ωB97M-V on a cluster": 0.51}, {"member": "to *Si (a back bond)", "note": "Its own record lists a doubt.", "r²SCAN+rVV10": -0.93, "HSE06-D3(BJ)": -0.85, "rev-vdW-DF2": -0.84, "RPBE": -0.42}], "agreement": {"margin": 0.03, "all methods but CCSD(T) on a cluster and RPBE and ωB97M-V on a cluster": {"on_each_member's_sign": {"agree": 2, "disagree": 0}, "on_each_pair's_order": {"agree": 1, "disagree": 0}}, "all methods": {"on_each_member's_sign": {"agree": 2, "disagree": 0}, "on_each_pair's_order": {"agree": 1, "disagree": 0}}, "HSE06-D3(BJ) against r²SCAN+rVV10": {"on_each_member's_sign": {"agree": 2, "disagree": 0}, "on_each_pair's_order": {"agree": 1, "disagree": 0}, "mean_difference": 0.01, "mean_absolute_difference_as_percent_of_the_mean_size": 9.7, "mean_absolute_difference_in_changes_between_members_as_percent_of_their_mean_size": 9.7}, "rev-vdW-DF2 against r²SCAN+rVV10": {"on_each_member's_sign": {"agree": 2, "disagree": 0}, "on_each_pair's_order": {"agree": 1, "disagree": 0}, "mean_difference": 0.015, "mean_absolute_difference_as_percent_of_the_mean_size": 10.3, "mean_absolute_difference_in_changes_between_members_as_percent_of_their_mean_size": 10.3}, "RPBE against r²SCAN+rVV10": {"on_each_member's_sign": {"agree": 2, "disagree": 0}, "on_each_pair's_order": {"agree": 1, "disagree": 0}, "mean_difference": 0.42, "mean_absolute_difference_as_percent_of_the_mean_size": 57.9, "mean_absolute_difference_in_changes_between_members_as_percent_of_their_mean_size": 12.4}}}]}